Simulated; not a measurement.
{"formula": "La4RhPd3", "space_group": "Pmm2", "property": "electric field gradients and quadrupole couplings", "method": {"name": "r²SCAN", "program": "our DFT code", "known_error": "In our tests on 74 crystals, 83 quadrupole couplings of various elements lay typically 10% from the measured ones, and within 25% four times in five, though small ones can be far off."}, "notes": ["The gradients are for atoms at rest. Vzz is the tensor's principal value of largest size. A coupling is the size of eQVzz/h, for the isotope's tabulated quadrupole moment Q (Stone, IAEA, INDC(NDS)-0833, 2021). A site's number counts its element's sites in the structure's order."], "caution": "Some of these results are doubtful; see the notes after them.", "structure": {"cell": {"a": 3.972, "b": 4.604, "c": 10.972}, "sites": [["La", "1a", 0, 0, 0], ["La", "1b", 0, 0.5, 0.2801], ["La", "1c", 0.5, 0, 0.5213], ["La", "1d", 0.5, 0.5, 0.7847], ["Rh", "1a", 0, 0, 0.7481], ["Pd", "1b", 0, 0.5, 0.5618], ["Pd", "1c", 0.5, 0, 0.2343], ["Pd", "1d", 0.5, 0.5, 0.0629]], "relaxed_in": "r²SCAN", "starting_structure": "a calculated one from the Alexandria database"}, "values": {"sites": {"La1": {"Vzz_1e21_V_per_m2": 7.13, "asymmetry": 0.36, "Vzz_axis": "along c (towards a neighbouring Rh)", "isotope": "139La", "quadrupole_coupling_size_MHz": 35.5, "highest_NQR_line_MHz": 7.51}, "La2": {"Vzz_1e21_V_per_m2": -2.25, "asymmetry": 0.28, "Vzz_axis": "along b", "isotope": "139La", "quadrupole_coupling_size_MHz": 11.2, "highest_NQR_line_MHz": 2.38}, "La3": {"Vzz_1e21_V_per_m2": -1.81, "asymmetry": 0.06, "Vzz_axis": "along b", "isotope": "139La", "quadrupole_coupling_size_MHz": 9.0, "highest_NQR_line_MHz": 1.93}, "La4": {"Vzz_1e21_V_per_m2": 4.31, "asymmetry": 0.3, "Vzz_axis": "along c (towards a neighbouring Pd)", "isotope": "139La", "quadrupole_coupling_size_MHz": 21.5, "highest_NQR_line_MHz": 4.56}, "Rh": {"Vzz_1e21_V_per_m2": -5.98, "asymmetry": 0.78}, "Pd1": {"Vzz_1e21_V_per_m2": 5.58, "asymmetry": 0.19, "isotope": "105Pd", "quadrupole_coupling_size_MHz": 89.0, "highest_NQR_line_MHz": 26.5}, "Pd2": {"Vzz_1e21_V_per_m2": 5.63, "asymmetry": 0.0, "isotope": "105Pd", "quadrupole_coupling_size_MHz": 89.8, "highest_NQR_line_MHz": 27.0}, "Pd3": {"Vzz_1e21_V_per_m2": -6.92, "asymmetry": 0.32, "isotope": "105Pd", "quadrupole_coupling_size_MHz": 110, "highest_NQR_line_MHz": 32.5}}}, "ground_state": {"method": "r²SCAN", "program": "our DFT code", "energy_above_hull_meV_per_atom": 3, "magnetic_order": "none"}, "notes_on_the_results": {"notes": ["The gradient at Pd1, Pd2 and Pd3 is what is left of large parts that cancel. In our repeats of gradients over 0.3 × 10²¹ V/m² that passed our other checks, our DFT code's and VASP's sizes differed by over a quarter at 3 of 36 sites of Pd and 12 of 55 of Pt.", "At Rh, Pd1, Pd2 and Pd3, a coarser mesh of k-points may change the gradient by up to a quarter, or by 0.04 × 10²¹ V/m² where it is small."]}, "run_times": {"this_property": ["Our DFT code, r²SCAN single point with electric field gradients, 2 runs (8 atoms): 24 s (960 k-points) and 27 s (1,950 k-points) on 16 vCPUs (AMD EPYC)."]}}